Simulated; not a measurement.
{"material": "amorphous Ge₃₃S₃₁Te₂₉Se₇", "family": "infrared chalcogenide glasses", "design": {"base": "Ge", "second": "S", "second_percent": 31, "third": "Se", "third_percent": 7, "fourth": "Te", "fourth_percent": 29}, "nominal_atomic_percent": {"Ge": 33.0, "S": 31.0, "Se": 7.0, "Te": 29.0}, "method": "One cell of this glass, which learned potentials quenched from the melt and DFT then relaxed. One cell's values scatter about the glass's. The melts were cooled under a load, which was chosen to bring six trial glasses near their measured densities. So fast a quench leaves more disorder than a real glass has, and the composition may really crystallise or unmix. VASP then calculated the cells in r²SCAN+rVV10 at one k-point, without spin. A cell counts as relaxed if no force is over 0.15 eV/Å. A learned potential proposes how the ions follow a strain or a field, and directions in which it slides are pinned. That can leave one cell's modulus a fifth too high. The moduli are Voigt's averages, an upper bound. Neighbours are counted within 0.4 Å of the sum of their covalent radii but not across four-membered rings, and their means are over the atoms. The mean bond length averages each kind of bond's median. The formation energy is from the elements' crystals and molecules, whose runs had their own cutoff and k-meshes, with no correction. The electrons' responses are plain r²SCAN's. The spectrum is of independent electrons on a finer mesh, with the empty bands raised by HSE06's shift. Tauc's line is fitted where α is 100,000 to 400,000 per cm. The index is at 1550 nm, from that spectrum alone. The index leaves out the defects' absorption, below the Tauc gap or under 0.25 eV in r²SCAN. A nearly gapless cell's index can be a fifth from the others'.", "check_against_measurements": {"summary": "Against measurements on chalcogenide films and glasses, this method's mean error, and its root-mean-square error in a change, were: density 3% low and 4% (32 cases, and 1 with no value); Young's modulus 14% low and 20% (32 cases); index 7% high and 11% (18 cases); dielectric constant κ 4% high and 24% (8 cases, and 2 with no value); Tauc gap 22% low and 29% (27 cases). Over amorphous materials of all sorts, they were 1% high and 2% for 50 bond lengths, and 1% high and 13% for 53 coordination numbers. Between like materials the Tauc gap did no better than predicting no change. There were too few cases to judge dielectric constant κ. No formation energy or thermal conductivity was compared.", "properties": {"density": {"bar": "met", "least_change_taken_as_resolved": "10%"}, "Young's modulus": {"bar": "missed, with an error in a change of 20%, against a bar of 13% and 44% for predicting no change", "least_change_taken_as_resolved": "22%"}, "refractive index": {"bar": "missed, with an error in a change of 11%, against a bar of 3.5% and 22% for predicting no change", "least_change_taken_as_resolved": "13%"}, "mean bond length": {"bar": "missed, with an error in a change of 2.7% among films, against a bar of 2% and 22% for predicting no change", "least_change_taken_as_resolved": "4%"}, "mean coordination number": {"bar": "missed, with an error in a change of 13% (15% among films), against a bar of 10% and 69% for predicting no change", "least_change_taken_as_resolved": "17%"}}, "failed": {"Tauc gap, between like materials": "an error in a change of 29%, against a bar of 9% and 24% for predicting no change"}}, "atoms_in_the_cell": {"Ge": 33, "S": 31, "Se": 7, "Te": 29}, "density_g_per_cm3": 4.261, "youngs_modulus_gpa": 23.58, "mean_coordination": 2.7, "mean_bond_length_angstrom": 2.445, "formation_energy_ev_per_atom": -0.131, "static_dielectric_constant": 16.076, "refractive_index": 3.324, "tauc_gap_ev": 0.728, "bulk_modulus_gpa": 17.006, "shear_modulus_gpa": 9.291, "electronic_dielectric_constant": 9.763, "hse06_gap_between_levels_at_gamma_ev": 0.835, "failures": [], "structure_from_the_learned_potential": {"cubic_cell_side_angstrom": 14.385, "positions_angstrom": {"Ge": [[10.583, 6.544, 5.53], [5.99, 5.551, 12.625], [1.701, 14.08, 7.623], [12.181, 6.924, 2.591], [1.63, 10.867, 12.86], [3.894, 11.337, 8.313], [10.709, 14.101, 12.497], [9.104, 13.351, 9.53], [12.27, 8.833, 8.3], [13.391, 8.873, 10.547], [14.034, 5.404, 11.447], [7.916, 3.704, 0.489], [11.139, 1.831, 9.672], [3.036, 1.913, 0.741], [3.877, 8.922, 13.253], [1.546, 2.475, 5.547], [0.027, 2.869, 8.777], [8.251, 0.12, 5.431], [12.442, 5.124, 13.922], [7.415, 12.365, 3.05], [10.586, 2.364, 0.393], [7.016, 10.957, 7.234], [0.523, 13.214, 4.44], [8.243, 2.37, 7.913], [2.747, 9.432, 5.601], [11.042, 10.297, 13.066], [2.649, 3.879, 3.785], [12.703, 10.043, 5.226], [0.889, 6.813, 3.777], [5.122, 11.013, 1.233], [1.893, 13.527, 0.955], [8.805, 9.664, 0.71], [5.211, 3.211, 12.961]], "S": [[10.579, 0.117, 0.301], [12.66, 3.135, 0.532], [3.82, 11.035, 12.379], [9.17, 2.876, 9.857], [14.056, 7.949, 2.162], [2.994, 13.181, 9.209], [5.9, 11.335, 9.273], [8.978, 9.639, 12.734], [3.874, 2.301, 2.775], [0.812, 12.364, 6.51], [11.844, 5.096, 11.743], [0.476, 12.371, 14.046], [8.646, 14.106, 11.593], [3.177, 3.676, 13.795], [6.408, 2.1, 0.099], [1.746, 8.975, 14.0], [0.314, 7.062, 10.119], [6.126, 10.582, 3.372], [12.255, 3.339, 8.462], [0.783, 3.571, 10.775], [1.011, 3.995, 7.142], [0.164, 0.648, 8.942], [12.508, 8.633, 12.564], [10.962, 14.238, 8.639], [11.056, 10.534, 0.858], [9.434, 3.457, 13.212], [0.943, 1.17, 0.929], [11.046, 6.45, 0.714], [0.178, 5.754, 13.58], [3.009, 0.985, 6.406], [5.571, 8.897, 0.256]], "Se": [[12.149, 1.463, 11.746], [4.428, 11.295, 6.013], [1.05, 4.767, 2.357], [2.54, 12.909, 3.178], [9.272, 2.948, 2.271], [11.906, 12.175, 11.868], [2.769, 9.329, 9.055]], "Te": [[9.62, 12.552, 4.445], [4.448, 5.714, 4.408], [11.522, 11.116, 7.343], [12.469, 5.085, 4.44], [10.678, 8.72, 3.962], [13.293, 11.595, 3.235], [10.383, 7.038, 8.092], [6.853, 6.045, 0.646], [7.59, 12.179, 0.489], [8.329, 5.416, 4.913], [4.176, 14.117, 14.296], [3.294, 8.151, 3.242], [3.93, 7.693, 7.397], [14.121, 8.262, 6.548], [5.67, 3.103, 5.34], [3.816, 6.744, 11.855], [6.845, 8.516, 10.328], [9.767, 2.209, 5.824], [13.831, 1.2, 4.658], [4.19, 3.598, 9.332], [0.54, 10.982, 10.461], [7.107, 7.841, 4.355], [9.169, 10.756, 9.277], [7.843, 5.995, 10.838], [5.006, 1.589, 10.938], [6.221, 0.158, 3.859], [6.796, 8.144, 7.433], [7.099, 14.327, 7.955], [6.422, 4.344, 7.716]]}}, "structure_relaxed_by_dft": {"cubic_cell_side_angstrom": 14.389, "positions_angstrom": {"Ge": [[10.578, 6.509, 5.544], [5.962, 5.51, 12.553], [1.752, 14.118, 7.675], [12.167, 6.889, 2.553], [1.606, 10.865, 12.879], [3.882, 11.335, 8.362], [10.718, 14.152, 12.434], [9.297, 13.355, 9.463], [12.118, 8.831, 8.369], [13.319, 8.922, 10.6], [14.015, 5.453, 11.449], [7.91, 3.714, 0.495], [11.213, 1.881, 9.61], [3.025, 1.907, 0.747], [3.851, 8.884, 13.173], [1.56, 2.465, 5.511], [0.087, 2.943, 8.762], [8.333, 0.106, 5.312], [12.407, 5.139, 13.91], [7.419, 12.44, 2.872], [10.574, 2.368, 0.359], [7.145, 11.018, 7.65], [0.535, 13.148, 4.558], [8.19, 2.32, 7.946], [2.684, 9.614, 5.584], [11.081, 10.275, 13.157], [2.622, 3.926, 3.767], [12.706, 9.87, 5.282], [0.864, 6.973, 3.788], [5.095, 10.974, 1.153], [1.911, 13.508, 1.07], [8.823, 9.656, 0.773], [5.225, 3.175, 12.929]], "S": [[10.558, 0.116, 0.242], [12.654, 3.139, 0.498], [3.781, 11.018, 12.337], [9.233, 2.932, 9.803], [14.022, 7.931, 2.031], [3.056, 13.224, 9.251], [5.798, 11.26, 9.515], [9.111, 9.36, 12.847], [3.926, 2.438, 2.719], [0.781, 12.381, 6.656], [11.82, 5.12, 11.733], [0.496, 12.357, 14.136], [8.707, 14.266, 11.446], [3.137, 3.582, 13.692], [6.428, 2.078, 0.076], [1.724, 8.926, 13.94], [0.273, 7.128, 10.133], [6.104, 10.684, 3.299], [12.326, 3.418, 8.421], [0.808, 3.657, 10.774], [1.1, 4.021, 7.107], [0.324, 0.749, 9.071], [12.669, 8.716, 12.715], [11.125, 14.301, 8.551], [11.034, 10.61, 0.936], [9.424, 3.488, 13.209], [0.938, 1.146, 0.979], [10.995, 6.445, 0.686], [0.152, 5.759, 13.596], [3.027, 0.96, 6.344], [5.567, 8.861, 0.16]], "Se": [[12.193, 1.49, 11.713], [4.499, 11.342, 6.083], [1.015, 4.89, 2.395], [2.593, 13.022, 3.32], [9.276, 2.928, 2.267], [11.852, 12.152, 11.854], [2.632, 9.398, 9.047]], "Te": [[9.704, 12.607, 4.177], [4.387, 5.802, 4.376], [11.233, 10.959, 7.163], [12.44, 5.034, 4.369], [10.674, 8.66, 3.91], [13.73, 11.21, 3.312], [10.226, 7.02, 8.115], [6.804, 6.042, 0.589], [7.538, 12.138, 0.31], [8.285, 5.452, 4.897], [4.245, 14.07, 0.138], [3.258, 8.258, 3.201], [3.854, 7.772, 7.353], [13.973, 8.04, 6.669], [5.602, 3.131, 5.349], [3.78, 6.69, 11.783], [6.82, 8.467, 10.382], [9.669, 2.307, 5.826], [13.82, 1.14, 4.723], [4.141, 3.437, 9.336], [0.476, 11.038, 10.496], [7.173, 7.943, 4.452], [9.086, 10.766, 9.649], [7.823, 5.902, 10.756], [5.125, 1.51, 10.946], [6.308, 0.248, 3.73], [6.741, 8.12, 7.469], [7.203, 14.14, 7.801], [6.362, 4.318, 7.742]]}}, "run_times": ["melt and quench on a learned NEP in LAMMPS, and an anneal on PET-MAD-S 1.6, 6 runs (100 atoms): 1,180 to 1,646 s each on 4 vCPUs (AMD EPYC, Intel Xeon).", "r²SCAN+rVV10 relaxation in VASP, 6 runs (100 atoms): 766 to 3,924 s each on 16 vCPUs (AMD EPYC, Intel Xeon).", "r²SCAN response to a field in VASP, 4 runs (100 atoms): 1,751 to 3,353 s each on 16 vCPUs (AMD EPYC, Intel Xeon).", "r²SCAN+rVV10 force constants in VASP, 3 runs (100 atoms): 588 to 945 s each on 16 vCPUs (AMD EPYC, Intel Xeon).", "r²SCAN+rVV10 elastic constants in VASP, 6 runs (100 atoms): 1,063 to 2,094 s each on 16 vCPUs (AMD EPYC, Intel Xeon).", "HSE06 levels in VASP, 4 runs (100 atoms): 194 to 252 s each on 16 vCPUs (AMD EPYC).", "r²SCAN optical spectrum in VASP, 4 runs (100 atoms): 437 to 1,415 s each on 16 vCPUs (AMD EPYC, Intel Xeon)."]}